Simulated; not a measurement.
{"formula": "Fe3PtSb8", "space_group": "P2/m", "property": "Mössbauer parameters", "of": {"nucleus": "121Sb"}, "method": {"name": "r²SCAN", "program": "dft", "known_error": "In our tests its isomer shifts missed 16 measured ones by 0.5 mm/s on average, and its quadrupole couplings missed 83 measured ones of various elements, three of them Sb's, by 10% in the median."}, "notes": ["The parameters are for atoms at rest. Velocities are for the γ ray of 37.13 keV. The coupling is eQVzz, for the ground level's tabulated quadrupole moment Q of −543 mb (Stone, IAEA, INDC(NDS)-0833, 2021). A site's number counts its element's sites in the structure's order.", "The hyperfine field rests on the calculated magnetic order, leaves out its orbital and dipolar parts, and isn't given as a value. At Sb in Pd₂MnSb it was 15% too large (Phys. Rev. C 13, OSTI 7362589).", "The isomer shift is against InSb, from the density at the nucleus by a straight line that is fitted to the measured shifts of 16 sites. In our tests that line put InSb itself at +0.47 mm/s, and not at zero. How well it ranks similar crystals hasn't been tested.", "Spin–orbit coupling is left out, which can move the gradients at and beside Pt and Sb. In our tests it moved some heavy elements' by next to nothing, and Bi's in Bi₂Se₃ by over half.", "The gradients are those of the magnetic state, whose order, uneven filling of the orbitals or slight distortion can give a site a gradient or an asymmetry that the structure's symmetry forbids.", "The remaining notes are on the crystal's structure and ground state.", "r²SCAN puts the magnetic metals Cr, Fe and Co too low in energy beside many of their compounds, so one that has been made can seem unstable, most of all where that element is among its competing phases.", "r²SCAN can give a metal moments that are too large, or that the real one lacks, and can choose the wrong order."], "caution": "The crystal's structure or ground state is in some doubt; see the notes after the results.", "values": {"sites": {"Sb1": {"isomer_shift_mm_per_s": -0.32, "quadrupole_coupling_mm_per_s": 5.03, "Vzz_1e21_V_per_m2": -11.5, "asymmetry": 0.75, "Vzz_axis": "at 44° to its shortest bond (to Fe)", "contact_hyperfine_field_T": null}, "Sb2": {"isomer_shift_mm_per_s": -0.32, "quadrupole_coupling_mm_per_s": 7.9, "Vzz_1e21_V_per_m2": -18.0, "asymmetry": 0.37, "Vzz_axis": "at 47° to its shortest bond (to Fe)", "contact_hyperfine_field_T": null}, "Sb3": {"isomer_shift_mm_per_s": -0.58, "quadrupole_coupling_mm_per_s": 9.47, "Vzz_1e21_V_per_m2": -21.6, "asymmetry": 0.03, "Vzz_axis": "towards a neighbouring Fe", "contact_hyperfine_field_T": null}, "Sb4": {"isomer_shift_mm_per_s": -0.48, "quadrupole_coupling_mm_per_s": 9.1, "Vzz_1e21_V_per_m2": -20.8, "asymmetry": 0.57, "Vzz_axis": "towards a neighbouring Fe", "contact_hyperfine_field_T": null}}, "mean_isomer_shift_mm_per_s": -0.42}, "structure": {"cell": {"a": 5.6, "b": 3.559, "c": 13.079, "beta": 89.72}, "sites": [["Fe", "1a", 0, 0, 0], ["Fe", "2n", 0.4998, 0.5, 0.7509], ["Pt", "1c", 0, 0, 0.5], ["Sb", "2m", 0.2023, 0, 0.6863], ["Sb", "2m", 0.2065, 0, 0.1794], ["Sb", "2n", 0.3029, 0.5, 0.9282], ["Sb", "2n", 0.3137, 0.5, 0.4254]], "relaxed_in": "r²SCAN", "starting_structure": "a calculated one, made by putting other elements into a structure from the Materials Project or the Crystallography Open Database and relaxing it with the learned potential PET-OMat"}, "ground_state": {"method": "r²SCAN", "program": "dft", "energy_above_hull_meV_per_atom": 71, "magnetic_order": "antiferromagnetic", "kind_of_order_is_decided_in_this_method": false}, "notes_on_the_results": {"notes": ["At Sb1 the calculation gives a contact hyperfine field of size 7.2 T.", "At Sb2 the calculation gives a contact hyperfine field of size 9.0 T.", "At Sb3 the calculation gives a contact hyperfine field of size 7.2 T.", "At Sb4 the calculation gives a contact hyperfine field of size 3.4 T.", "By Löwdin's projections, Sb2's valence shell holds 1.72 s and 3.42 p electrons, of which the p orbital along the axis of Vzz holds 1.26 electrons, and the two across it 1.08 each on average; Sb3's valence shell holds 1.73 s and 3.40 p electrons, of which the p orbital along the axis of Vzz holds 1.26 electrons, and the two across it 1.07 each on average; Sb4's valence shell holds 1.71 s and 3.30 p electrons, of which the p orbital along the axis of Vzz holds 1.21 electrons, and the two across it 1.04 each on average. These counts move charge from anions to cations, so they compare only between sites with like neighbours, and to about 0.03 electron. In our tests an imbalance of under 0.2 electron followed the gradient poorly. In a few test crystals an s electron was worth about −19 mm/s of shift, and a p electron +1.", "The remaining notes are on the crystal's structure and ground state.", "The magnetic order is undecided, since the lowest states are too close to rank with confidence."]}, "run_times": {"this_property": ["r²SCAN single point with electric field gradients, 2 runs (24 atoms, spin-polarised): 93 s (180 k-points) and 2.6 min (360 k-points) on 16 vCPUs (AMD EPYC).", "r²SCAN single point (24 atoms, 168 k-points, spin-polarised): 1.9 min on 16 vCPUs (AMD EPYC).", "Together these used 97 vCPU-minutes."]}}